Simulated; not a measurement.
{"series": "Binding of L, with a charge of 0, to give Zn(II) with 3 × L, at a net charge of +2", "what_changes": "the ligand L", "about": "These values are gathered from the members' own records, and the series may have further members that aren't given here. A pair of members is compared in the methods that have both. The methods disagree on it if two put it in opposite orders, each by more than any stated margin, and it's otherwise too close to tell if one is within that margin. Signs are counted likewise. A percentage is null where the mean size is within the margin. Agreement between methods doesn't show that they're right.", "quantities": [{"quantity": "log₁₀ K of binding, with 12 outer waters", "methods_and_checks": ["Single points in def2-TZVPD and SMD water, with any CCSD(T) in a local approximation (DLPNO) and near its basis limit, on B3LYP-D4's structures and vibrations of the lowest forms that a learned potential proposed, at 25 °C. Any CCSD(T) has ωB97M-V's outer waters. All methods share their arrangements, which scatter by about 6 kJ/mol a solute, so small differences between members may be chance. Against 553 binding constants that were measured, or follow from measured constants, ωB97M-V's values with 12 outer waters were 2.5 powers of ten off on average (50% of their mean size), with a mean error of +1.8. The other methods' average misses were: PBE0-D3(BJ) 3.3, r²SCAN-D4 2.9, CCSD(T) 2.5 (on 131). Between like-charged cases that differ only in the ion or the ligand, the 2741 changes were off by 67% of their measured mean size, and 92% of the 1754 of a power of ten or more had the right sign. Within one oxidation state, the 2708 changes were off by 67% of their measured mean size, and 92% of the 1736 of a power of ten or more had the right sign. The check of ωB97M-V, whose marks were 2 powers of ten, 50% and 85%, was missed."], "members": [{"member": "ammonia, as NH₃", "note": "[Zn(NH₃)₂(H₂O)₄]²⁺ + NH₃ ⇌ [Zn(NH₃)₃(H₂O)₃]²⁺ + H₂O.", "ωB97M-V": 2.9, "PBE0-D3(BJ)": 2.3, "r²SCAN-D4": 2.1, "CCSD(T)": 3.0}, {"member": "ethylenediamine, as C₂H₈N₂", "note": "[Zn(C₂H₈N₂)₂(H₂O)₂]²⁺ + C₂H₈N₂ ⇌ [Zn(C₂H₈N₂)₃]²⁺ + 2 H₂O. Its record lists a doubt.", "ωB97M-V": 3.3, "PBE0-D3(BJ)": 3.7, "r²SCAN-D4": 2.0}, {"member": "hydroxylamine, as NH₂OH", "note": "[Zn(NH₂OH)₂(H₂O)₄]²⁺ + NH₂OH ⇌ [Zn(NH₂OH)₃(H₂O)₃]²⁺ + H₂O. Its record lists a doubt.", "ωB97M-V": 1.3, "PBE0-D3(BJ)": 1.9, "r²SCAN-D4": 1.2, "CCSD(T)": 1.4}, {"member": "imidazole, as C₃H₄N₂", "note": "[Zn(C₃H₄N₂)₂(H₂O)₄]²⁺ + C₃H₄N₂ ⇌ [Zn(C₃H₄N₂)₃(H₂O)₃]²⁺ + H₂O.", "ωB97M-V": 3.3, "PBE0-D3(BJ)": 4.0, "r²SCAN-D4": 2.8}], "agreement": {"margin": 0.5, "all methods": {"on_each_member's_sign": {"agree": 4, "disagree": 0}, "on_each_pair's_order": {"agree": 2, "disagree": 0, "too_close_to_tell": 4}}, "PBE0-D3(BJ) against ωB97M-V": {"on_each_member's_sign": {"agree": 4, "disagree": 0}, "on_each_pair's_order": {"agree": 2, "disagree": 0, "too_close_to_tell": 4}, "mean_difference": 0.275, "mean_absolute_difference_as_percent_of_the_mean_size": 21.3, "mean_absolute_difference_in_changes_between_members_as_percent_of_their_mean_size": 64.1}, "r²SCAN-D4 against ωB97M-V": {"on_each_member's_sign": {"agree": 4, "disagree": 0}, "on_each_pair's_order": {"agree": 3, "disagree": 0, "too_close_to_tell": 3}, "mean_difference": -0.675, "mean_absolute_difference_as_percent_of_the_mean_size": 25.0, "mean_absolute_difference_in_changes_between_members_as_percent_of_their_mean_size": 60.9}, "CCSD(T) against ωB97M-V": {"on_each_member's_sign": {"agree": 2, "disagree": 0}, "on_each_pair's_order": {"agree": 1, "disagree": 0}, "mean_difference": 0.1, "mean_absolute_difference_as_percent_of_the_mean_size": 4.8, "mean_absolute_difference_in_changes_between_members_as_percent_of_their_mean_size": 0.0}}}, {"quantity": "log₁₀ K of binding, with no outer waters", "methods_and_checks": ["Single points in def2-TZVPD and SMD water, with any CCSD(T) in a local approximation (DLPNO) and near its basis limit, on B3LYP-D4's structures and vibrations of the lowest forms that a learned potential proposed, at 25 °C. Each species' form was chosen by ωB97M-V, allowing for outer waters, and so needn't be its lowest without them, or in another method. Against 553 binding constants that were measured, or follow from measured constants, ωB97M-V's values with no outer waters were 9.3 powers of ten off on average (185% of their mean size), with a mean error of +9.3. The other methods' average misses were: PBE0-D3(BJ) 10.0, r²SCAN-D4 10.1, LC-ωPBE-D3(BJ) 10.4, CCSD(T) 9.1 (on 188). Between like-charged cases that differ only in the ion or the ligand, the 2741 changes were off by 121% of their measured mean size, and 93% of the 1754 of a power of ten or more had the right sign. Within one oxidation state, the 2708 changes were off by 120% of their measured mean size, and 93% of the 1736 of a power of ten or more had the right sign. The check of ωB97M-V, whose marks were 2 powers of ten, 50% and 85%, was missed."], "members": [{"member": "ammonia, as NH₃", "note": "[Zn(NH₃)₂(H₂O)₄]²⁺ + NH₃ ⇌ [Zn(NH₃)₃(H₂O)₃]²⁺ + H₂O.", "ωB97M-V": 4.3, "PBE0-D3(BJ)": 4.9, "r²SCAN-D4": 4.3, "LC-ωPBE-D3(BJ)": 5.1, "CCSD(T)": 4.4}, {"member": "ethylenediamine, as C₂H₈N₂", "note": "[Zn(C₂H₈N₂)₂(H₂O)₂]²⁺ + C₂H₈N₂ ⇌ [Zn(C₂H₈N₂)₃]²⁺ + 2 H₂O. Its record lists a doubt.", "ωB97M-V": 7.7, "PBE0-D3(BJ)": 8.6, "r²SCAN-D4": 7.4, "LC-ωPBE-D3(BJ)": 9.7}, {"member": "hydroxylamine, as NH₂OH", "note": "[Zn(NH₂OH)₂(H₂O)₄]²⁺ + NH₂OH ⇌ [Zn(NH₂OH)₃(H₂O)₃]²⁺ + H₂O. Its record lists a doubt.", "ωB97M-V": 1.6, "PBE0-D3(BJ)": 2.0, "r²SCAN-D4": 1.7, "LC-ωPBE-D3(BJ)": 2.2, "CCSD(T)": 1.7}, {"member": "imidazole, as C₃H₄N₂", "note": "[Zn(C₃H₄N₂)₂(H₂O)₄]²⁺ + C₃H₄N₂ ⇌ [Zn(C₃H₄N₂)₃(H₂O)₃]²⁺ + H₂O.", "ωB97M-V": 2.8, "PBE0-D3(BJ)": 3.0, "r²SCAN-D4": 2.5, "LC-ωPBE-D3(BJ)": 3.8}], "agreement": {"margin": 0.5, "all methods": {"on_each_member's_sign": {"agree": 4, "disagree": 0}, "on_each_pair's_order": {"agree": 6, "disagree": 0}}, "PBE0-D3(BJ) against ωB97M-V": {"on_each_member's_sign": {"agree": 4, "disagree": 0}, "on_each_pair's_order": {"agree": 6, "disagree": 0}, "mean_difference": 0.525, "mean_absolute_difference_as_percent_of_the_mean_size": 12.8, "mean_absolute_difference_in_changes_between_members_as_percent_of_their_mean_size": 11.6}, "r²SCAN-D4 against ωB97M-V": {"on_each_member's_sign": {"agree": 4, "disagree": 0}, "on_each_pair's_order": {"agree": 6, "disagree": 0}, "mean_difference": -0.125, "mean_absolute_difference_as_percent_of_the_mean_size": 4.3, "mean_absolute_difference_in_changes_between_members_as_percent_of_their_mean_size": 7.6}, "LC-ωPBE-D3(BJ) against ωB97M-V": {"on_each_member's_sign": {"agree": 4, "disagree": 0}, "on_each_pair's_order": {"agree": 6, "disagree": 0}, "mean_difference": 1.1, "mean_absolute_difference_as_percent_of_the_mean_size": 26.8, "mean_absolute_difference_in_changes_between_members_as_percent_of_their_mean_size": 22.2}, "CCSD(T) against ωB97M-V": {"on_each_member's_sign": {"agree": 2, "disagree": 0}, "on_each_pair's_order": {"agree": 1, "disagree": 0}, "mean_difference": 0.1, "mean_absolute_difference_as_percent_of_the_mean_size": 3.4, "mean_absolute_difference_in_changes_between_members_as_percent_of_their_mean_size": 0.0}}}, {"quantity": "the product's shortest bond from the centre to that ligand, in Å", "methods_and_checks": ["B3LYP-D4 in C-PCM water, with no outer waters. Each species' form was chosen by ωB97M-V, allowing for outer waters, and so needn't be its lowest without them, or in another method."], "members": [{"member": "ammonia, as NH₃", "note": "In [Zn(NH₃)₃(H₂O)₃]²⁺.", "B3LYP-D4": 2.119}, {"member": "ethylenediamine, as C₂H₈N₂", "note": "In [Zn(C₂H₈N₂)₃]²⁺.", "B3LYP-D4": 2.21}, {"member": "hydroxylamine, as NH₂OH", "note": "In [Zn(NH₂OH)₃(H₂O)₃]²⁺.", "B3LYP-D4": 2.085}, {"member": "imidazole, as C₃H₄N₂", "note": "In [Zn(C₃H₄N₂)₃(H₂O)₃]²⁺.", "B3LYP-D4": 2.088}]}]}